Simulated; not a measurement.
{"formula": "Y4MgFe", "space_group": "C2/m", "property": "altermagnetism and spin splitting", "method": {"name": "r²SCAN", "program": "dft", "known_error": "Its classing of a given order agreed with a second analysis for all 137 antiferromagnets in our tests, so it is as sure as the calculated order and structure."}, "notes": ["These values belong to the calculated collinear order, which may well not be the real one, and another order would have others.", "The remaining notes are on the crystal's structure and ground state.", "The crystal's structure is within 0.1 Å of space group Immm.", "r²SCAN puts the magnetic metals Cr, Fe and Co too low in energy beside many of their compounds, so one that has been made can seem unstable, most of all where that element is among its competing phases.", "r²SCAN can give a metal moments that are too large, or that the real one lacks, and can choose the wrong order."], "structure": {"cell": {"a": 16.601, "b": 7.448, "c": 5.839, "beta": 111}, "sites": [["Y", "4g", 0, 0.2143, 0], ["Y", "4i", 0.3245, 0, 0.8177], ["Y", "8j", 0.1209, 0.2376, 0.6248], ["Mg", "4i", 0.1938, 0, 0.1926], ["Fe", "4i", 0.5008, 0, 0.6977]], "relaxed_in": "r²SCAN", "starting_structure": "a calculated one from the Alexandria database"}, "values": {"is_altermagnet": false, "largest_spin_moment_within_a_sphere_μB": 2.32}, "ground_state": {"method": "r²SCAN", "program": "dft", "energy_above_hull_meV_per_atom": 97, "magnetic_order": "antiferromagnetic"}, "notes_on_the_results": {"notes": ["In the calculated order, spins are parallel out to 2.30 Å, and opposed in all of the Fe–Fe pairs at 3.54 Å. The real crystal's pattern can be another.", "It isn't an altermagnet, since a translation takes one spin's atoms to the other's, which makes the two spins' bands the same at every k-point. None of the orders that were searched is one.", "The remaining notes are on the crystal's structure and ground state.", "Against the structure on which the magnetic orders were first compared, the lowest one's relaxation shifts atoms by up to 0.04 Å."]}}